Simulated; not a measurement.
{"material": "amorphous Sc₀.₈Mg₀.₂O₁.₄ on 4H-SiC", "family": "amorphous insulators on GaN and silicon carbide", "design": {"channel": "4H-SiC", "host": "Sc", "guest": "Mg", "share": 0.2, "nitrogen": 0}, "what": "one periodic stack of amorphous Sc₀.₈Mg₀.₂O₁.₄ and 4H-SiC(0001), with two interfaces", "formula": "Mg9Sc36C120H24O75Si120", "method": "Quenched from the melt with the learned potential PET-MAD, and partly relaxed in r²SCAN with the channel's inner planes held. The barriers use this stack's line-up, HSE06 edges for the channel, and dielectric-dependent PBE0 edges for the vibrating glass. The channel is two mirrored halves, whose backs are capped with hydrogen and face each other across a gap.", "check_against_measurements": {"summary": "Barriers for holes were compared with 18 photoemission values from three groups, mostly of simple oxides on GaN. A change of insulator within one group's values was 0.63 eV off, against 1.03 eV for predicting no change, but among the metal oxides alone it was hardly better than predicting no change. Barriers for electrons failed the same check (1.6 eV off, no better than no change), and oxynitrides, the interface's own dipole and the other properties are unchecked.", "properties": {"barrier for holes": {"bar": "missed, with an error in a change of 0.63 eV, where 0.5 was allowed and predicting no change gives 1.03", "least_change_taken_as_resolved": "0.65 eV"}}, "failed": {"barrier for electrons": "an error in a change of 1.63 eV, against a bar of 0.50 and 1.60 for predicting no change"}}, "known_limit": "Against 12 measured cases on GaN and SiC, ten of this method's conduction edges were within about 0.8 eV, as often high as low. MgO's was about 3 eV too low, and that of an oxide of Al and Ti 1.5 eV too high. So a change in the barrier for electrons between insulators was no better than predicting none.", "caveats": ["By our own rule, a cell is partly crystallised if its cations' strongest Bragg peak is over half a perfect crystal's. Glassy ones have 0.15 to 0.4 of it, and some lie between.", "The hybrid's gaps of these glasses can miss those of real films by about 2 eV either way. Silica's is 9.9 eV against a measured 8.9 (Afanas'ev and Stesmans, 2000), and MgO's barriers on GaN are 2.3 eV for holes and 0.1 for electrons, against a measured 1.2 and 2.8 (Supardan and colleagues, 2019)."], "quench_ps": 13.8, "partly_crystallised": false, "strongest_bragg_peak_of_the_cations": 0.495, "barriers_ev": {"electrons": 0.154, "holes": 2.674}, "r2scan_gap_at_one_k_point_ev": 2.277, "largest_force_left_ev_angstrom": 0.071, "structure_from_learned_potential": {"lattice_angstrom": [[9.228, 5.328, 0.0], [-9.228, 5.328, 0.0], [0.0, 0.0, 46.036]], "sites_fractional": [["Si", 0.0036, 0.5019, 0.5949], ["Si", 0.1663, 0.8352, 0.5968], ["Si", 0.0011, 0.0016, 0.5951], ["Si", 0.1669, 0.3329, 0.5951], ["Si", 0.3364, 0.6691, 0.5952], ["Si", 0.3331, 0.1671, 0.595], ["Si", 0.4985, 0.4985, 0.5945], ["Si", 0.6667, 0.8301, 0.597], ["Si", 0.499, 0.0007, 0.5971], ["Si", 0.6657, 0.3336, 0.5953], ["Si", 0.8332, 0.667, 0.596], ["Si", 0.8322, 0.169, 0.5954], ["C", 0.1688, 0.67, 0.5822], ["C", 0.3329, 0.9996, 0.5824], ["C", 0.167, 0.167, 0.5812], ["C", 0.3323, 0.5006, 0.5815], ["C", 0.5027, 0.8358, 0.5824], ["C", 0.4993, 0.3326, 0.5812], ["C", 0.6669, 0.6659, 0.5817], ["C", 0.8324, 0.0002, 0.5827], ["C", 0.6648, 0.1657, 0.582], ["C", 0.8352, 0.5012, 0.582], ["C", 0.0004, 0.8338, 0.5822], ["C", 0.0005, 0.3338, 0.5815], ["Si", 0.167, 0.6676, 0.5409], ["Si", 0.3332, 0.9996, 0.5411], ["Si", 0.1667, 0.1667, 0.5405], ["Si", 0.333, 0.5001, 0.5406], ["Si", 0.5008, 0.8341, 0.5412], ["Si", 0.4999, 0.333, 0.5405], ["Si", 0.6668, 0.6667, 0.5408], ["Si", 0.8327, 0.9998, 0.5411], ["Si", 0.6659, 0.166, 0.5409], ["Si", 0.8336, 0.5003, 0.5409], ["Si", 0.0002, 0.8333, 0.5409], ["Si", 1.0, 0.3333, 0.5406], ["C", 0.1667, 0.5, 0.527], ["C", 0.3333, 0.8333, 0.527], ["C", 0.1667, 1.0, 0.527], ["C", 0.3333, 0.3333, 0.527], ["C", 0.5, 0.6667, 0.527], ["C", 0.5, 0.1667, 0.527], ["C", 0.6667, 0.5, 0.527], ["C", 0.8333, 0.8333, 0.527], ["C", 0.6667, 1.0, 0.527], ["C", 0.8333, 0.3333, 0.527], ["C", 0.0, 0.6667, 0.527], ["C", 0.0, 0.1667, 0.527], ["Si", 0.1667, 0.5, 0.4859], ["Si", 0.3333, 0.8333, 0.4859], ["Si", 0.1667, 1.0, 0.4859], ["Si", 0.3333, 0.3333, 0.4859], ["Si", 0.5, 0.6667, 0.4859], ["Si", 0.5, 0.1667, 0.4859], ["Si", 0.6667, 0.5, 0.4859], ["Si", 0.8333, 0.8333, 0.4859], ["Si", 0.6667, 1.0, 0.4859], ["Si", 0.8333, 0.3333, 0.4859], ["Si", 0.0, 0.6667, 0.4859], ["Si", 0.0, 0.1667, 0.4859], ["C", 0.1667, 0.6667, 0.4722], ["C", 0.3333, 0.0, 0.4722], ["C", 0.1667, 0.1667, 0.4722], ["C", 0.3333, 0.5, 0.4722], ["C", 0.5, 0.8333, 0.4722], ["C", 0.5, 0.3333, 0.4722], ["C", 0.6667, 0.6667, 0.4722], ["C", 0.8333, 0.0, 0.4722], ["C", 0.6667, 0.1667, 0.4722], ["C", 0.8333, 0.5, 0.4722], ["C", 0.0, 0.8333, 0.4722], ["C", 0.0, 0.3333, 0.4722], ["Si", 0.1667, 0.6667, 0.4312], ["Si", 0.3333, 0.0, 0.4312], ["Si", 0.1667, 0.1667, 0.4312], ["Si", 0.3333, 0.5, 0.4312], ["Si", 0.5, 0.8333, 0.4312], ["Si", 0.5, 0.3333, 0.4312], ["Si", 0.6667, 0.6667, 0.4312], ["Si", 0.8333, 0.0, 0.4312], ["Si", 0.6667, 0.1667, 0.4312], ["Si", 0.8333, 0.5, 0.4312], ["Si", 0.0, 0.8333, 0.4312], ["Si", 0.0, 0.3333, 0.4312], ["C", 1.0, 0.5, 0.4176], ["C", 0.1667, 0.8333, 0.4176], ["C", 0.0, 0.0, 0.4176], ["C", 0.1667, 0.3333, 0.4176], ["C", 0.3333, 0.6667, 0.4176], ["C", 0.3333, 0.1667, 0.4176], ["C", 0.5, 0.5, 0.4176], ["C", 0.6667, 0.8333, 0.4176], ["C", 0.5, 1.0, 0.4176], ["C", 0.6667, 0.3333, 0.4176], ["C", 0.8333, 0.6667, 0.4176], ["C", 0.8333, 0.1667, 0.4176], ["Si", 1.0, 0.5, 0.3765], ["Si", 0.1667, 0.8333, 0.3765], ["Si", 0.0, 0.0, 0.3765], ["Si", 0.1667, 0.3333, 0.3765], ["Si", 0.3333, 0.6667, 0.3765], ["Si", 0.3333, 0.1667, 0.3765], ["Si", 0.5, 0.5, 0.3765], ["Si", 0.6667, 0.8333, 0.3765], ["Si", 0.5, 1.0, 0.3765], ["Si", 0.6667, 0.3333, 0.3765], ["Si", 0.8333, 0.6667, 0.3765], ["Si", 0.8333, 0.1667, 0.3765], ["C", 0.1667, 0.6667, 0.3628], ["C", 0.3333, 0.0, 0.3628], ["C", 0.1667, 0.1667, 0.3628], ["C", 0.3333, 0.5, 0.3628], ["C", 0.5, 0.8333, 0.3628], ["C", 0.5, 0.3333, 0.3628], ["C", 0.6667, 0.6667, 0.3628], ["C", 0.8333, 0.0, 0.3628], ["C", 0.6667, 0.1667, 0.3628], ["C", 0.8333, 0.5, 0.3628], ["C", 0.0, 0.8333, 0.3628], ["C", 0.0, 0.3333, 0.3628], ["H", 0.1667, 0.6667, 0.3396], ["H", 0.3333, 0.0, 0.3396], ["H", 0.1667, 0.1667, 0.3396], ["H", 0.3333, 0.5, 0.3396], ["H", 0.5, 0.8333, 0.3396], ["H", 0.5, 0.3333, 0.3396], ["H", 0.6667, 0.6667, 0.3396], ["H", 0.8333, 0.0, 0.3396], ["H", 0.6667, 0.1667, 0.3396], ["H", 0.8333, 0.5, 0.3396], ["H", 0.0, 0.8333, 0.3396], ["H", 0.0, 0.3333, 0.3396], ["Si", 0.0026, 0.5075, 0.9994], ["Si", 0.1691, 0.8373, 0.998], ["Si", 0.0038, 0.005, 0.9989], ["Si", 0.1705, 0.337, 0.999], ["Si", 0.3351, 0.6696, 0.9992], ["Si", 0.3315, 0.1671, 0.9993], ["Si", 0.5015, 0.5047, 0.0003], ["Si", 0.6682, 0.8381, 0.0001], ["Si", 0.5026, 0.0038, 0.0003], ["Si", 0.6668, 0.3356, 0.0008], ["Si", 0.8374, 0.6727, 0.0003], ["Si", 0.8364, 0.1725, 0.0011], ["C", 0.1691, 0.6717, 0.013], ["C", 0.3346, 0.0021, 0.013], ["C", 0.1679, 0.1689, 0.0134], ["C", 0.3356, 0.5037, 0.0137], ["C", 0.5021, 0.8369, 0.0135], ["C", 0.499, 0.3351, 0.0133], ["C", 0.6698, 0.6718, 0.0135], ["C", 0.8358, 0.0035, 0.0132], ["C", 0.6683, 0.1701, 0.0143], ["C", 0.8341, 0.5039, 0.0134], ["C", 0.0033, 0.8379, 0.0132], ["C", 0.0028, 0.3395, 0.0134], ["Si", 0.1672, 0.6676, 0.0542], ["Si", 0.3331, 1.0, 0.0543], ["Si", 0.1668, 0.1669, 0.0544], ["Si", 0.3335, 0.5005, 0.0545], ["Si", 0.5002, 0.8337, 0.0546], ["Si", 0.4992, 0.3333, 0.0545], ["Si", 0.6672, 0.6677, 0.0547], ["Si", 0.8339, 0.0004, 0.0545], ["Si", 0.6668, 0.1672, 0.055], ["Si", 0.8337, 0.5007, 0.0546], ["Si", 0.0009, 0.8343, 0.0543], ["Si", 0.0008, 0.3348, 0.0544], ["C", 0.1667, 0.5, 0.0682], ["C", 0.3333, 0.8333, 0.0682], ["C", 0.1667, 1.0, 0.0682], ["C", 0.3333, 0.3333, 0.0682], ["C", 0.5, 0.6667, 0.0682], ["C", 0.5, 0.1667, 0.0682], ["C", 0.6667, 0.5, 0.0682], ["C", 0.8333, 0.8333, 0.0682], ["C", 0.6667, 1.0, 0.0682], ["C", 0.8333, 0.3333, 0.0682], ["C", 0.0, 0.6667, 0.0682], ["C", 0.0, 0.1667, 0.0682], ["Si", 0.1667, 0.5, 0.1094], ["Si", 0.3333, 0.8333, 0.1094], ["Si", 0.1667, 1.0, 0.1094], ["Si", 0.3333, 0.3333, 0.1094], ["Si", 0.5, 0.6667, 0.1094], ["Si", 0.5, 0.1667, 0.1094], ["Si", 0.6667, 0.5, 0.1094], ["Si", 0.8333, 0.8333, 0.1094], ["Si", 0.6667, 1.0, 0.1094], ["Si", 0.8333, 0.3333, 0.1094], ["Si", 0.0, 0.6667, 0.1094], ["Si", 0.0, 0.1667, 0.1094], ["C", 0.1667, 0.6667, 0.1231], ["C", 0.3333, 0.0, 0.1231], ["C", 0.1667, 0.1667, 0.1231], ["C", 0.3333, 0.5, 0.1231], ["C", 0.5, 0.8333, 0.1231], ["C", 0.5, 0.3333, 0.1231], ["C", 0.6667, 0.6667, 0.1231], ["C", 0.8333, 0.0, 0.1231], ["C", 0.6667, 0.1667, 0.1231], ["C", 0.8333, 0.5, 0.1231], ["C", 0.0, 0.8333, 0.1231], ["C", 0.0, 0.3333, 0.1231], ["Si", 0.1667, 0.6667, 0.1641], ["Si", 0.3333, 0.0, 0.1641], ["Si", 0.1667, 0.1667, 0.1641], ["Si", 0.3333, 0.5, 0.1641], ["Si", 0.5, 0.8333, 0.1641], ["Si", 0.5, 0.3333, 0.1641], ["Si", 0.6667, 0.6667, 0.1641], ["Si", 0.8333, 0.0, 0.1641], ["Si", 0.6667, 0.1667, 0.1641], ["Si", 0.8333, 0.5, 0.1641], ["Si", 0.0, 0.8333, 0.1641], ["Si", 0.0, 0.3333, 0.1641], ["C", 1.0, 0.5, 0.1776], ["C", 0.1667, 0.8333, 0.1776], ["C", 0.0, 0.0, 0.1776], ["C", 0.1667, 0.3333, 0.1776], ["C", 0.3333, 0.6667, 0.1776], ["C", 0.3333, 0.1667, 0.1776], ["C", 0.5, 0.5, 0.1776], ["C", 0.6667, 0.8333, 0.1776], ["C", 0.5, 1.0, 0.1776], ["C", 0.6667, 0.3333, 0.1776], ["C", 0.8333, 0.6667, 0.1776], ["C", 0.8333, 0.1667, 0.1776], ["Si", 1.0, 0.5, 0.2188], ["Si", 0.1667, 0.8333, 0.2188], ["Si", 0.0, 0.0, 0.2188], ["Si", 0.1667, 0.3333, 0.2188], ["Si", 0.3333, 0.6667, 0.2188], ["Si", 0.3333, 0.1667, 0.2188], ["Si", 0.5, 0.5, 0.2188], ["Si", 0.6667, 0.8333, 0.2188], ["Si", 0.5, 1.0, 0.2188], ["Si", 0.6667, 0.3333, 0.2188], ["Si", 0.8333, 0.6667, 0.2188], ["Si", 0.8333, 0.1667, 0.2188], ["C", 0.1667, 0.6667, 0.2325], ["C", 0.3333, 0.0, 0.2325], ["C", 0.1667, 0.1667, 0.2325], ["C", 0.3333, 0.5, 0.2325], ["C", 0.5, 0.8333, 0.2325], ["C", 0.5, 0.3333, 0.2325], ["C", 0.6667, 0.6667, 0.2325], ["C", 0.8333, 0.0, 0.2325], ["C", 0.6667, 0.1667, 0.2325], ["C", 0.8333, 0.5, 0.2325], ["C", 0.0, 0.8333, 0.2325], ["C", 0.0, 0.3333, 0.2325], ["H", 0.1667, 0.6667, 0.2557], ["H", 0.3333, 0.0, 0.2557], ["H", 0.1667, 0.1667, 0.2557], ["H", 0.3333, 0.5, 0.2557], ["H", 0.5, 0.8333, 0.2557], ["H", 0.5, 0.3333, 0.2557], ["H", 0.6667, 0.6667, 0.2557], ["H", 0.8333, 0.0, 0.2557], ["H", 0.6667, 0.1667, 0.2557], ["H", 0.8333, 0.5, 0.2557], ["H", 0.0, 0.8333, 0.2557], ["H", 0.0, 0.3333, 0.2557], ["Sc", 0.7632, 0.1673, 0.8314], ["Sc", 0.9189, 0.4506, 0.8839], ["O", 0.025, 0.6239, 0.6842], ["O", 0.4225, 0.8392, 0.7522], ["O", 0.4913, 0.4909, 0.6297], ["O", 0.8032, 0.7157, 0.689], ["Sc", 0.2922, 0.3658, 0.769], ["O", 0.6696, 0.8441, 0.9633], ["O", 0.85, 0.5596, 0.8504], ["O", 0.5386, 0.4633, 0.8594], ["O", 0.3313, 0.167, 0.6308], ["O", 0.5886, 0.9849, 0.8524], ["Sc", 0.7254, 0.6071, 0.8778], ["Sc", 0.3738, 0.3582, 0.8916], ["Sc", 0.4816, 0.6579, 0.938], ["O", 0.7016, 0.7533, 0.8491], ["O", 0.1108, 0.6238, 0.8971], ["O", 0.9565, 0.3195, 0.9087], ["Mg", 0.9668, 0.8091, 0.7669], ["Sc", 0.1226, 0.0863, 0.7091], ["O", 0.1672, 0.3352, 0.9645], ["Sc", 0.4457, 0.5889, 0.7135], ["O", 0.6713, 0.3344, 0.6303], ["Sc", 0.6699, 0.8879, 0.8768], ["O", 0.7226, 0.0227, 0.7326], ["O", 0.7312, 0.4356, 0.7422], ["Sc", 0.1854, 0.6339, 0.66], ["Sc", 0.3402, 0.3341, 0.6576], ["Mg", 0.1639, 0.7796, 0.7107], ["O", 0.4576, 0.4091, 0.74], ["Sc", 0.508, 0.9322, 0.7153], ["O", 0.8152, 0.9939, 0.9107], ["Sc", 0.9887, 0.1681, 0.6567], ["O", 0.3425, 0.8479, 0.6839], ["O", 0.7824, 0.3237, 0.802], ["O", 0.5095, 0.4395, 0.8], ["O", 0.1209, 0.3002, 0.7972], ["O", 0.2778, 0.5211, 0.7478], ["O", 0.0022, 0.5162, 0.9636], ["Sc", 0.9033, 0.4748, 0.771], ["O", 0.9546, 0.3277, 0.8518], ["O", 0.1623, 0.8398, 0.6333], ["O", 0.6482, 0.7175, 0.7467], ["O", 0.5168, 0.3481, 0.9158], ["Mg", 0.956, 0.1528, 0.7657], ["O", 0.0167, 0.6859, 0.7423], ["O", 0.8654, 0.0492, 0.8537], ["O", 0.3467, 0.056, 0.9061], ["O", 0.5178, 0.5214, 0.9648], ["O", 0.0969, 0.5924, 0.7998], ["Sc", 0.7694, 0.2391, 0.719], ["Mg", 0.6494, 0.6323, 0.655], ["O", 0.7891, 0.0154, 0.7951], ["Sc", 0.9814, 0.1768, 0.8875], ["O", 0.3257, 0.1535, 0.9635], ["O", 0.1677, 0.1861, 0.8984], ["Sc", 0.8588, 0.9164, 0.8235], ["Sc", 0.2998, 0.6386, 0.8864], ["Sc", 0.512, 0.0861, 0.8776], ["O", 0.6331, 0.1372, 0.9117], ["O", 0.8175, 0.5969, 0.7907], ["Sc", 0.0293, 0.6824, 0.9336], ["Sc", 0.532, 0.3202, 0.7086], ["O", 0.8394, 0.1859, 0.6312], ["Sc", 0.9743, 0.8415, 0.6591], ["O", 0.841, 0.6762, 0.9638], ["Sc", 0.1737, 0.0384, 0.9294], ["O", 0.5517, 0.1358, 0.7151], ["Mg", 0.293, 0.6705, 0.7762], ["Mg", 0.9824, 0.6826, 0.8196], ["O", 0.9352, 0.0002, 0.6842], ["Sc", 0.6068, 0.8564, 0.7718], ["Sc", 0.8583, 0.5826, 0.7084], ["O", 0.4898, 0.8025, 0.9032], ["O", 0.3416, 0.6773, 0.6308], ["Sc", 0.6336, 0.5332, 0.7654], ["O", 0.1625, 0.8376, 0.9624], ["O", 0.8318, 0.6749, 0.6316], ["O", 0.5686, 0.7946, 0.6936], ["O", 0.6581, 0.8136, 0.6325], ["O", 0.0141, 0.5032, 0.6309], ["O", 0.0021, 0.0054, 0.6308], ["O", 0.1401, 0.9247, 0.6889], ["Sc", 0.8339, 0.3613, 0.6541], ["O", 0.9412, 0.3326, 0.7466], ["O", 0.1665, 0.3217, 0.6308], ["Sc", 0.494, 0.1689, 0.9386], ["O", 0.1597, 0.263, 0.6852], ["O", 0.6572, 0.3344, 0.9651], ["O", 0.6422, 0.2522, 0.852], ["O", 0.3553, 0.1864, 0.6866], ["O", 0.5052, 0.4845, 0.6853], ["O", 0.1402, 0.2314, 0.7414], ["Sc", 0.6716, 0.4999, 0.9405], ["Sc", 0.328, 0.0134, 0.6603], ["O", 0.0043, 0.001, 0.9631], ["O", 0.3477, 0.6752, 0.9642], ["Sc", 0.1117, 0.3791, 0.7149], ["O", 0.8371, 0.1768, 0.9654], ["O", 0.3426, 0.509, 0.9088], ["O", 0.917, 0.278, 0.6868], ["O", 0.2977, 0.5433, 0.8483], ["O", 0.0027, 0.87, 0.8082], ["O", 0.7352, 0.3858, 0.6894], ["O", 0.0073, 0.8489, 0.9152], ["Mg", 0.4901, 0.5809, 0.8292], ["O", 0.8273, 0.5364, 0.91], ["Sc", 0.6852, 0.0308, 0.9397], ["Sc", 0.7823, 0.8753, 0.7135], ["Sc", 0.6726, 0.4118, 0.8246], ["O", 0.4736, 0.7017, 0.7975], ["O", 0.6723, 0.6776, 0.9147], ["Sc", 0.1162, 0.4379, 0.8241], ["Sc", 0.8452, 0.8476, 0.9369], ["Mg", 0.0124, 0.3491, 0.9482], ["O", 0.2582, 0.5502, 0.6909], ["Mg", 0.508, 0.8342, 0.6531], ["O", 0.9583, 0.9493, 0.7414], ["O", 0.5179, 0.0177, 0.9646], ["O", 0.4877, 0.9938, 0.6331]]}, "structure_after_r2scan": {"lattice_angstrom": [[9.228, 5.328, 0.0], [-9.228, 5.328, 0.0], [0.0, 0.0, 46.036]], "sites_fractional": [["Si", 0.0011, 0.4983, 0.5947], ["Si", 0.1626, 0.8314, 0.5964], ["Si", 0.9988, 0.9983, 0.5947], ["Si", 0.1642, 0.3292, 0.5951], ["Si", 0.3333, 0.6649, 0.595], ["Si", 0.3315, 0.1635, 0.5949], ["Si", 0.4952, 0.4945, 0.5945], ["Si", 0.6645, 0.8265, 0.5969], ["Si", 0.4963, 0.9967, 0.5971], ["Si", 0.6648, 0.3314, 0.5953], ["Si", 0.8301, 0.663, 0.5955], ["Si", 0.83, 0.1658, 0.5951], ["C", 0.1663, 0.6668, 0.5822], ["C", 0.3307, 0.9963, 0.5824], ["C", 0.1655, 0.1641, 0.5813], ["C", 0.3298, 0.4972, 0.5815], ["C", 0.5004, 0.8324, 0.5825], ["C", 0.498, 0.3298, 0.5814], ["C", 0.6639, 0.6622, 0.5817], ["C", 0.8303, 0.9973, 0.5827], ["C", 0.6625, 0.1628, 0.5822], ["C", 0.8336, 0.4985, 0.5819], ["C", 0.9974, 0.8307, 0.582], ["C", 0.9985, 0.3308, 0.5815], ["Si", 0.1666, 0.667, 0.5408], ["Si", 0.3329, 0.9991, 0.541], ["Si", 0.1665, 0.1663, 0.5405], ["Si", 0.3325, 0.4994, 0.5406], ["Si", 0.5005, 0.8336, 0.5411], ["Si", 0.4997, 0.3326, 0.5406], ["Si", 0.6662, 0.666, 0.5408], ["Si", 0.8323, 0.9993, 0.5411], ["Si", 0.6654, 0.1654, 0.541], ["Si", 0.8333, 0.4999, 0.5408], ["Si", 0.9997, 0.8328, 0.5408], ["Si", 0.9998, 0.3329, 0.5406], ["C", 0.1667, 0.5, 0.527], ["C", 0.3333, 0.8333, 0.527], ["C", 0.1667, 1.0, 0.527], ["C", 0.3333, 0.3333, 0.527], ["C", 0.5, 0.6667, 0.527], ["C", 0.5, 0.1667, 0.527], ["C", 0.6667, 0.5, 0.527], ["C", 0.8333, 0.8333, 0.527], ["C", 0.6667, 1.0, 0.527], ["C", 0.8333, 0.3333, 0.527], ["C", 0.0, 0.6667, 0.527], ["C", 0.0, 0.1667, 0.527], ["Si", 0.1667, 0.5, 0.4859], ["Si", 0.3333, 0.8333, 0.4859], ["Si", 0.1667, 1.0, 0.4859], ["Si", 0.3333, 0.3333, 0.4859], ["Si", 0.5, 0.6667, 0.4859], ["Si", 0.5, 0.1667, 0.4859], ["Si", 0.6667, 0.5, 0.4859], ["Si", 0.8333, 0.8333, 0.4859], ["Si", 0.6667, 1.0, 0.4859], ["Si", 0.8333, 0.3333, 0.4859], ["Si", 0.0, 0.6667, 0.4859], ["Si", 0.0, 0.1667, 0.4859], ["C", 0.1667, 0.6667, 0.4722], ["C", 0.3333, 0.0, 0.4722], ["C", 0.1667, 0.1667, 0.4722], ["C", 0.3333, 0.5, 0.4722], ["C", 0.5, 0.8333, 0.4722], ["C", 0.5, 0.3333, 0.4722], ["C", 0.6667, 0.6667, 0.4722], ["C", 0.8333, 0.0, 0.4722], ["C", 0.6667, 0.1667, 0.4722], ["C", 0.8333, 0.5, 0.4722], ["C", 0.0, 0.8333, 0.4722], ["C", 0.0, 0.3333, 0.4722], ["Si", 0.1667, 0.6667, 0.4312], ["Si", 0.3333, 0.0, 0.4312], ["Si", 0.1667, 0.1667, 0.4312], ["Si", 0.3333, 0.5, 0.4312], ["Si", 0.5, 0.8333, 0.4312], ["Si", 0.5, 0.3333, 0.4312], ["Si", 0.6667, 0.6667, 0.4312], ["Si", 0.8333, 0.0, 0.4312], ["Si", 0.6667, 0.1667, 0.4312], ["Si", 0.8333, 0.5, 0.4312], ["Si", 0.0, 0.8333, 0.4312], ["Si", 0.0, 0.3333, 0.4312], ["C", 1.0, 0.5, 0.4176], ["C", 0.1667, 0.8333, 0.4176], ["C", 0.0, 0.0, 0.4176], ["C", 0.1667, 0.3333, 0.4176], ["C", 0.3333, 0.6667, 0.4176], ["C", 0.3333, 0.1667, 0.4176], ["C", 0.5, 0.5, 0.4176], ["C", 0.6667, 0.8333, 0.4176], ["C", 0.5, 1.0, 0.4176], ["C", 0.6667, 0.3333, 0.4176], ["C", 0.8333, 0.6667, 0.4176], ["C", 0.8333, 0.1667, 0.4176], ["Si", 1.0, 0.5, 0.3765], ["Si", 0.1667, 0.8333, 0.3765], ["Si", 0.0, 0.0, 0.3765], ["Si", 0.1667, 0.3333, 0.3765], ["Si", 0.3333, 0.6667, 0.3765], ["Si", 0.3333, 0.1667, 0.3765], ["Si", 0.5, 0.5, 0.3765], ["Si", 0.6667, 0.8333, 0.3765], ["Si", 0.5, 1.0, 0.3765], ["Si", 0.6667, 0.3333, 0.3765], ["Si", 0.8333, 0.6667, 0.3765], ["Si", 0.8333, 0.1667, 0.3765], ["C", 0.1667, 0.6667, 0.3628], ["C", 0.3333, 0.0, 0.3628], ["C", 0.1667, 0.1667, 0.3628], ["C", 0.3333, 0.5, 0.3628], ["C", 0.5, 0.8333, 0.3628], ["C", 0.5, 0.3333, 0.3628], ["C", 0.6667, 0.6667, 0.3628], ["C", 0.8333, 0.0, 0.3628], ["C", 0.6667, 0.1667, 0.3628], ["C", 0.8333, 0.5, 0.3628], ["C", 0.0, 0.8333, 0.3628], ["C", 0.0, 0.3333, 0.3628], ["H", 0.1667, 0.6667, 0.3396], ["H", 0.3333, 0.0, 0.3396], ["H", 0.1667, 0.1667, 0.3396], ["H", 0.3333, 0.5, 0.3396], ["H", 0.5, 0.8333, 0.3396], ["H", 0.5, 0.3333, 0.3396], ["H", 0.6667, 0.6667, 0.3396], ["H", 0.8333, 0.0, 0.3396], ["H", 0.6667, 0.1667, 0.3396], ["H", 0.8333, 0.5, 0.3396], ["H", 0.0, 0.8333, 0.3396], ["H", 0.0, 0.3333, 0.3396], ["Si", 0.002, 0.505, 0.9995], ["Si", 0.1687, 0.8357, 0.9981], ["Si", 0.0023, 0.0028, 0.9993], ["Si", 0.1704, 0.3353, 0.9991], ["Si", 0.3344, 0.6672, 0.999], ["Si", 0.3322, 0.1662, 0.9993], ["Si", 0.501, 0.5021, 0.0007], ["Si", 0.6664, 0.835, 1.0], ["Si", 0.5015, 0.0025, 0.0002], ["Si", 0.6662, 0.3331, 0.0011], ["Si", 0.8373, 0.6711, 0.0008], ["Si", 0.8353, 0.1699, 0.0014], ["C", 0.1687, 0.6698, 0.0127], ["C", 0.3341, 0.0009, 0.0129], ["C", 0.1678, 0.1674, 0.0132], ["C", 0.3352, 0.502, 0.0137], ["C", 0.5008, 0.8352, 0.0132], ["C", 0.499, 0.3335, 0.0134], ["C", 0.6691, 0.6698, 0.0135], ["C", 0.8345, 0.0011, 0.0132], ["C", 0.6678, 0.1682, 0.0143], ["C", 0.8338, 0.502, 0.0133], ["C", 0.0032, 0.8366, 0.0133], ["C", 0.0024, 0.3375, 0.0133], ["Si", 0.1671, 0.6673, 0.0541], ["Si", 0.333, 0.9996, 0.0543], ["Si", 0.1669, 0.1666, 0.0543], ["Si", 0.3334, 0.5001, 0.0545], ["Si", 0.5, 0.8335, 0.0544], ["Si", 0.499, 0.3329, 0.0546], ["Si", 0.6671, 0.6675, 0.0547], ["Si", 0.8336, 0.9998, 0.0545], ["Si", 0.6667, 0.1668, 0.055], ["Si", 0.8336, 0.5003, 0.0546], ["Si", 0.0009, 0.834, 0.0544], ["Si", 0.0007, 0.3345, 0.0544], ["C", 0.1667, 0.5, 0.0682], ["C", 0.3333, 0.8333, 0.0682], ["C", 0.1667, 1.0, 0.0682], ["C", 0.3333, 0.3333, 0.0682], ["C", 0.5, 0.6667, 0.0682], ["C", 0.5, 0.1667, 0.0682], ["C", 0.6667, 0.5, 0.0682], ["C", 0.8333, 0.8333, 0.0682], ["C", 0.6667, 1.0, 0.0682], ["C", 0.8333, 0.3333, 0.0682], ["C", 0.0, 0.6667, 0.0682], ["C", 0.0, 0.1667, 0.0682], ["Si", 0.1667, 0.5, 0.1094], ["Si", 0.3333, 0.8333, 0.1094], ["Si", 0.1667, 1.0, 0.1094], ["Si", 0.3333, 0.3333, 0.1094], ["Si", 0.5, 0.6667, 0.1094], ["Si", 0.5, 0.1667, 0.1094], ["Si", 0.6667, 0.5, 0.1094], ["Si", 0.8333, 0.8333, 0.1094], ["Si", 0.6667, 1.0, 0.1094], ["Si", 0.8333, 0.3333, 0.1094], ["Si", 0.0, 0.6667, 0.1094], ["Si", 0.0, 0.1667, 0.1094], ["C", 0.1667, 0.6667, 0.1231], ["C", 0.3333, 0.0, 0.1231], ["C", 0.1667, 0.1667, 0.1231], ["C", 0.3333, 0.5, 0.1231], ["C", 0.5, 0.8333, 0.1231], ["C", 0.5, 0.3333, 0.1231], ["C", 0.6667, 0.6667, 0.1231], ["C", 0.8333, 0.0, 0.1231], ["C", 0.6667, 0.1667, 0.1231], ["C", 0.8333, 0.5, 0.1231], ["C", 0.0, 0.8333, 0.1231], ["C", 0.0, 0.3333, 0.1231], ["Si", 0.1667, 0.6667, 0.1641], ["Si", 0.3333, 0.0, 0.1641], ["Si", 0.1667, 0.1667, 0.1641], ["Si", 0.3333, 0.5, 0.1641], ["Si", 0.5, 0.8333, 0.1641], ["Si", 0.5, 0.3333, 0.1641], ["Si", 0.6667, 0.6667, 0.1641], ["Si", 0.8333, 0.0, 0.1641], ["Si", 0.6667, 0.1667, 0.1641], ["Si", 0.8333, 0.5, 0.1641], ["Si", 0.0, 0.8333, 0.1641], ["Si", 0.0, 0.3333, 0.1641], ["C", 1.0, 0.5, 0.1776], ["C", 0.1667, 0.8333, 0.1776], ["C", 0.0, 0.0, 0.1776], ["C", 0.1667, 0.3333, 0.1776], ["C", 0.3333, 0.6667, 0.1776], ["C", 0.3333, 0.1667, 0.1776], ["C", 0.5, 0.5, 0.1776], ["C", 0.6667, 0.8333, 0.1776], ["C", 0.5, 1.0, 0.1776], ["C", 0.6667, 0.3333, 0.1776], ["C", 0.8333, 0.6667, 0.1776], ["C", 0.8333, 0.1667, 0.1776], ["Si", 1.0, 0.5, 0.2188], ["Si", 0.1667, 0.8333, 0.2188], ["Si", 0.0, 0.0, 0.2188], ["Si", 0.1667, 0.3333, 0.2188], ["Si", 0.3333, 0.6667, 0.2188], ["Si", 0.3333, 0.1667, 0.2188], ["Si", 0.5, 0.5, 0.2188], ["Si", 0.6667, 0.8333, 0.2188], ["Si", 0.5, 1.0, 0.2188], ["Si", 0.6667, 0.3333, 0.2188], ["Si", 0.8333, 0.6667, 0.2188], ["Si", 0.8333, 0.1667, 0.2188], ["C", 0.1667, 0.6667, 0.2325], ["C", 0.3333, 0.0, 0.2325], ["C", 0.1667, 0.1667, 0.2325], ["C", 0.3333, 0.5, 0.2325], ["C", 0.5, 0.8333, 0.2325], ["C", 0.5, 0.3333, 0.2325], ["C", 0.6667, 0.6667, 0.2325], ["C", 0.8333, 0.0, 0.2325], ["C", 0.6667, 0.1667, 0.2325], ["C", 0.8333, 0.5, 0.2325], ["C", 0.0, 0.8333, 0.2325], ["C", 0.0, 0.3333, 0.2325], ["H", 0.1667, 0.6667, 0.2557], ["H", 0.3333, 0.0, 0.2557], ["H", 0.1667, 0.1667, 0.2557], ["H", 0.3333, 0.5, 0.2557], ["H", 0.5, 0.8333, 0.2557], ["H", 0.5, 0.3333, 0.2557], ["H", 0.6667, 0.6667, 0.2557], ["H", 0.8333, 0.0, 0.2557], ["H", 0.6667, 0.1667, 0.2557], ["H", 0.8333, 0.5, 0.2557], ["H", 0.0, 0.8333, 0.2557], ["H", 0.0, 0.3333, 0.2557], ["Sc", 0.7396, 0.1275, 0.8315], ["Sc", 0.9097, 0.4324, 0.8853], ["O", 0.0149, 0.5856, 0.6862], ["O", 0.4022, 0.8095, 0.7517], ["O", 0.4839, 0.4835, 0.6298], ["O", 0.797, 0.6976, 0.6889], ["Sc", 0.2746, 0.3372, 0.769], ["O", 0.6661, 0.8374, 0.9631], ["O", 0.8152, 0.5119, 0.8519], ["O", 0.5032, 0.4143, 0.8573], ["O", 0.3283, 0.1592, 0.6308], ["O", 0.5768, 0.9489, 0.8539], ["Sc", 0.684, 0.5503, 0.8798], ["Sc", 0.3587, 0.311, 0.892], ["Sc", 0.4688, 0.6367, 0.9374], ["O", 0.6735, 0.7084, 0.8499], ["O", 0.1049, 0.6036, 0.8966], ["O", 0.9437, 0.2991, 0.9094], ["Mg", 0.9599, 0.7926, 0.7669], ["Sc", 0.1146, 0.0685, 0.7081], ["O", 0.1686, 0.3341, 0.9645], ["Sc", 0.4359, 0.5651, 0.7135], ["O", 0.6733, 0.3345, 0.6304], ["Sc", 0.6565, 0.8489, 0.8787], ["O", 0.7053, 0.9952, 0.7328], ["O", 0.7142, 0.4119, 0.7421], ["Sc", 0.1814, 0.614, 0.6603], ["Sc", 0.333, 0.3213, 0.657], ["Mg", 0.1489, 0.755, 0.7105], ["O", 0.4389, 0.3804, 0.7393], ["Sc", 0.4926, 0.9067, 0.7152], ["O", 0.8012, 0.9773, 0.9111], ["Sc", 0.9814, 0.155, 0.6562], ["O", 0.3284, 0.8245, 0.6833], ["O", 0.7596, 0.2838, 0.8017], ["O", 0.4776, 0.4007, 0.7985], ["O", 0.099, 0.2665, 0.7967], ["O", 0.2613, 0.4936, 0.748], ["O", 0.0009, 0.5105, 0.9635], ["Sc", 0.8778, 0.4386, 0.7718], ["O", 0.9292, 0.2918, 0.8526], ["O", 0.1543, 0.834, 0.6329], ["O", 0.6313, 0.6894, 0.7463], ["O", 0.541, 0.3623, 0.9128], ["Mg", 0.9369, 0.1167, 0.7649], ["O", 0.0002, 0.6651, 0.7428], ["O", 0.8508, 0.0111, 0.8541], ["O", 0.3472, 0.0801, 0.9045], ["O", 0.5164, 0.5133, 0.965], ["O", 0.0705, 0.5568, 0.8001], ["Sc", 0.7567, 0.2134, 0.718], ["Mg", 0.6435, 0.6192, 0.6547], ["O", 0.7653, 0.9777, 0.7957], ["Sc", 0.9622, 0.1523, 0.8874], ["O", 0.3303, 0.155, 0.9632], ["O", 0.1442, 0.1627, 0.9005], ["Sc", 0.8293, 0.8731, 0.8242], ["Sc", 0.2852, 0.5995, 0.8854], ["Sc", 0.4921, 0.0485, 0.8777], ["O", 0.6197, 0.1176, 0.9109], ["O", 0.7832, 0.5493, 0.7929], ["Sc", 0.0305, 0.6748, 0.9336], ["Sc", 0.5201, 0.2974, 0.7081], ["O", 0.8359, 0.18, 0.631], ["Sc", 0.9648, 0.8325, 0.6581], ["O", 0.8413, 0.6746, 0.9643], ["Sc", 0.1658, 0.0287, 0.932], ["O", 0.538, 0.1106, 0.7142], ["Mg", 0.2725, 0.6397, 0.7762], ["Mg", 0.9478, 0.6393, 0.8208], ["O", 0.9244, 0.9832, 0.6842], ["Sc", 0.587, 0.826, 0.7712], ["Sc", 0.846, 0.5601, 0.7086], ["O", 0.467, 0.7702, 0.9018], ["O", 0.3362, 0.6691, 0.6307], ["Sc", 0.6124, 0.5033, 0.7654], ["O", 0.1629, 0.8373, 0.9622], ["O", 0.8264, 0.6674, 0.6313], ["O", 0.5576, 0.7731, 0.6933], ["O", 0.6561, 0.8084, 0.6325], ["O", 0.0101, 0.4973, 0.6308], ["O", 0.9985, 0.9995, 0.6306], ["O", 0.1252, 0.9, 0.689], ["Sc", 0.832, 0.3529, 0.6542], ["O", 0.9242, 0.307, 0.7463], ["O", 0.1613, 0.316, 0.6309], ["Sc", 0.4985, 0.1717, 0.9378], ["O", 0.1512, 0.2444, 0.6848], ["O", 0.6565, 0.3301, 0.9652], ["O", 0.6012, 0.2007, 0.8491], ["O", 0.3406, 0.1643, 0.6866], ["O", 0.5014, 0.4653, 0.6854], ["O", 0.1239, 0.2061, 0.7407], ["Sc", 0.6773, 0.4996, 0.9423], ["Sc", 0.3182, 0.9961, 0.6593], ["O", 0.0003, 0.9965, 0.9633], ["O", 0.3447, 0.6679, 0.9638], ["Sc", 0.0996, 0.3573, 0.715], ["O", 0.8354, 0.1724, 0.9656], ["O", 0.341, 0.4786, 0.9076], ["O", 0.9074, 0.2566, 0.6869], ["O", 0.2708, 0.5068, 0.8468], ["O", 0.9755, 0.8283, 0.8089], ["O", 0.7244, 0.3622, 0.6897], ["O", 0.0069, 0.8407, 0.9162], ["Mg", 0.4639, 0.543, 0.8288], ["O", 0.8299, 0.5285, 0.9114], ["Sc", 0.6834, 0.0253, 0.9407], ["Sc", 0.7704, 0.8531, 0.7132], ["Sc", 0.6401, 0.3694, 0.8242], ["O", 0.4548, 0.6693, 0.797], ["O", 0.669, 0.6714, 0.9138], ["Sc", 0.0879, 0.3999, 0.8237], ["Sc", 0.8413, 0.8393, 0.9369], ["Mg", 0.0108, 0.3418, 0.9483], ["O", 0.2531, 0.5264, 0.6906], ["Mg", 0.5027, 0.8234, 0.6524], ["O", 0.9418, 0.9296, 0.7425], ["O", 0.5157, 0.0175, 0.9644], ["O", 0.4815, 0.9848, 0.6333]]}, "definitions": "The barrier for holes is the channel's valence edge less the insulator's, and that for electrons is the insulator's conduction edge less the channel's. By our own rule, the glass's valence edge passes over one filled level for every 20 anions, which in oxides usually puts it 0.2 to 0.7 eV under the highest, and with nitrogen can put it further. Its conduction edge passes over up to as many empty levels that are spread over fewer than ten atoms.", "run_times": ["r²SCAN and HSE06 on the channel's crystal (8 atoms): 8 s on 16 vCPUs (Intel Xeon).", "melt, quench and vibrations of the glass with PET-MAD, 6 runs (108 atoms): 2,223 to 2,341 s each on 4 vCPUs (AMD EPYC).", "r²SCAN relaxation of the glass in the DFT code, 6 runs (108 atoms): 92 to 402 s each on 16 vCPUs (AMD EPYC, Intel Xeon).", "levels of the glass in the DFT code, once with HSE06 and twice with dielectric-dependent PBE0, 6 runs (108 atoms): 255 to 355 s each on 16 vCPUs (AMD EPYC).", "melt and quench of the insulator on the channel with PET-MAD, 10 runs (288 atoms): 743 to 9,118 s each on 16 vCPUs (AMD EPYC, Intel Xeon).", "r²SCAN relaxation of the stack in the DFT code, 10 runs (384 atoms): 229 to 581 s each on 16 vCPUs (AMD EPYC, Intel Xeon)."]}